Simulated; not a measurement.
{"formula": "NaTiSnCl6", "space_group": "C2/c", "property": "band gap", "method": {"name": "HSE06, without phonons or spin–orbit coupling, but for the values that name the coupling", "program": "dft", "known_error": "In our tests on 44 magnetic insulators of 3d metals, HSE06 missed the measured gap, mostly an edge of absorption, by 0.7 eV on average, and was usually too wide."}, "notes": ["Excitations within a partly filled d shell can absorb light far below this gap.", "That is with the moments along c, and is only an estimate, since a magnet's band edges may be other states in the two methods.", "Coordinates of k are in the reciprocal axes of the conventional cell.", "The remaining notes are on the crystal's structure and ground state.", "The crystal's structure is within 0.1 Å of space group P-31c.", "r²SCAN+U+rVV10 can choose the wrong magnetic order, or give one to a crystal that really has none.", "A U can give moments to a compound with one d electron that really has none, as it does the metal SrVO₃, and VO₂, whose ions really pair.", "With a U, an order of the d orbitals can distort a crystal far more than it really does."], "caution": "The crystal's structure or ground state is in some doubt; see the notes after the results.", "values": {"band_gap_eV": 2.55, "gap_type": "direct", "valence_top_at": "zone-boundary point k = (0, 1, 0)", "conduction_bottom_at": "zone-boundary point k = (0, 1, 0)", "least_direct_gap_eV": 2.55, "band_gap_with_spin_orbit_eV": 2.55, "sizes_of_the_largest_moments_within_atomic_spheres_μB": {"Ti": 0.83}}, "structure": {"cell": {"a": 6.699, "b": 11.525, "c": 11.831, "beta": 90.05}, "sites": [["Na", "4e", 0, 0.3333, 0.25], ["Ti", "4e", 0, 0.6666, 0.25], ["Sn", "4a", 0, 0, 0], ["Cl", "8f", 0.1439, 0.4833, 0.8704], ["Cl", "8f", 0.1544, 0.1866, 0.8695], ["Cl", "8f", 0.2002, 0.1696, 0.3695]], "relaxed_in": "r²SCAN+U+rVV10 (U = 1.4 eV on Ti)", "starting_structure": "a calculated one from the Alexandria database"}, "ground_state": {"method": "r²SCAN+U+rVV10", "program": "dft", "energy_above_hull_meV_per_atom": 36, "band_gap_eV": 1.66, "band_gap_with_spin_orbit_eV": 1.66, "magnetic_order": "antiferromagnetic", "kind_of_order_is_decided_in_this_method": false}, "notes_on_the_results": {"notes": ["The valence bands are as high at the zone-boundary point k = (0, 1, 0.5), to within 0.01 eV.", "Spin–orbit coupling doesn't change the gap in r²SCAN+U+rVV10 on this structure, and so is taken not to change HSE06's.", "The remaining notes are on the crystal's structure and ground state.", "The crystal's relaxation began in space group P-31c with 18 atoms in the primitive cell, and didn't keep that symmetry.", "The magnetic order is undecided, since the lowest states are too close to rank with confidence.", "The gap depends on the order: in r²SCAN+U+rVV10 and on the same k-points, another state, with a net moment of 1.0 μB per formula unit, has a gap that is 0.28 eV narrower."]}, "run_times": {"this_property": ["HSE06 single point with band energies (18 atoms, 18 k-points, bands at 4 k-points, spin-polarised): 98 s on 16 vCPUs (Intel Xeon)."]}}